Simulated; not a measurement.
{"formula": "Ba3Te2O9", "space_group": "P6_3/mmc", "property": "spin–orbit splittings at the band edges", "method": {"name": "r²SCAN with spin–orbit coupling", "program": "dft", "known_error": "In our tests on 11 semiconductors with no atom heavier than tellurium, r²SCAN's split-off energies were typically 5% under the measured ones (in Carrier and Wei, arXiv:cond-mat/0403409), while its gaps are usually too narrow, and its spin splittings have had only one test against measurement (Sakano et al., arXiv:1205.3005)."}, "notes": ["The bands, and so the gap, were made self-consistent with spin–orbit coupling, with no atom moved.", "The crystal has an inversion, which with time reversal keeps every level twofold, so no band's spins are split.", "The remaining notes are on the crystal's structure and ground state.", "The gap in r²SCAN is typically 20 to 30% too narrow, by our tests."], "structure": {"cell": {"a": 5.88, "c": 14.359}, "sites": [["Ba", "2c", "1/3", "2/3", 0.25], ["Ba", "4f", "1/3", "2/3", 0.5608], ["Te", "4e", 0, 0, 0.1495], ["O", "6h", 0.8572, 0.7144, 0.25], ["O", "12k", 0.1634, 0.3268, 0.0911]], "relaxed_in": "r²SCAN", "starting_structure": "a measured one from the Crystallography Open Database"}, "values": {"r²SCAN_gap_without_the_coupling_eV": 3.4, "r²SCAN_gap_with_the_coupling_eV": 3.41, "valence_top_at": "Γ", "conduction_bottom_at": "Γ", "valence_spin_splitting_meV": 0, "valence_spin_splitting_coefficient_α_eV_Å": 0, "conduction_spin_splitting_meV": 0, "conduction_spin_splitting_coefficient_α_eV_Å": 0}, "ground_state": {"method": "r²SCAN", "program": "dft", "energy_above_hull_meV_per_atom": 0, "magnetic_order": "none"}, "notes_on_the_results": {"notes": ["Without the coupling, neither edge is a threefold level that lies clear of the other bands, so no split-off energy is given."]}, "run_times": {"this_property": ["r²SCAN+SOC single point with band energies (28 atoms, 32 k-points, with a search for the band edges over many further k-points): 24 s on 16 vCPUs (AMD EPYC)."]}}